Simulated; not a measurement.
{"formula": "Ba(BF4)F", "space_group": "Amm2", "property": "electronic permittivity and Born charges", "method": {"name": "HSE06 perturbation theory, with the ions held, on the structure from r²SCAN", "program": "dft", "known_error": "In our tests of HSE06 on 19 crystals without moments, the electronic permittivity was typically 2% from the measured one, and at worst 35% too low."}, "notes": ["The indices and the reflectance, at normal incidence, hold well below the gap and above the vibrations, and the polarisability is by Clausius and Mossotti's relation. A single permittivity is a mean over directions, and the single index and the reflectance follow from the mean electronic permittivity. The principal indices are listed lowest first, and the birefringence is their spread.", "Tensors have x along a and y in the plane of a and b, and a Born tensor is that of the atom at its site's listed position, with a row for each direction of the field. An element's sites are numbered in the structure's order.", "The remaining notes are on the crystal's structure and ground state.", "The gap of a halide in r²SCAN is typically 25 to 35% too narrow, by our tests."], "caution": "Some of these results are doubtful; see the notes after them.", "values": {"electronic_permittivity": 2.08, "refractive_index": 1.44, "principal_refractive_indices": [1.431, 1.446, 1.454], "birefringence": 0.023, "reflectance_below_the_gap": 0.033, "electronic_polarisability_Å3_per_formula_unit": 6.09, "electronic_permittivity_tensor": [[2.05, 0, 0], [0, 2.11, 0], [0, 0, 2.09]], "born_charges_e": [{"site": "Ba", "mean": 2.63, "tensor": [[2.43, 0, 0], [0, 2.72, 0], [0, 0, 2.73]]}, {"site": "B", "mean": 2.4, "tensor": [[2.56, 0, 0], [0, 2.4, 0], [0, 0, 2.23]]}, {"site": "F1", "mean": -1.26, "tensor": [[-0.8, 0, 0], [0, -1.46, 0], [0, 0, -1.51]]}, {"site": "F2", "mean": -0.96, "tensor": [[-1.22, 0, -0.41], [0, -0.69, 0], [-0.38, 0, -0.97]]}, {"site": "F3", "mean": -0.92, "tensor": [[-0.88, 0, 0], [0, -1.14, -0.33], [0, -0.33, -0.75]]}]}, "structure": {"cell": {"a": 5.236, "b": 4.814, "c": 7.627}, "sites": [["Ba", "2a", 0, 0, 0], ["B", "2b", 0.5, 0, 0.4177], ["F", "2a", 0, 0, 0.6592], ["F", "4c", 0.2771, 0, 0.3148], ["F", "4e", 0.5, 0.2386, 0.5203]], "relaxed_in": "r²SCAN", "starting_structure": "a calculated one from the Alexandria database"}, "ground_state": {"method": "r²SCAN", "program": "dft", "energy_above_hull_meV_per_atom": 18, "magnetic_order": "none"}, "notes_on_the_results": {"notes": ["The structure's stability wasn't tested in HSE06. In r²SCAN a vibration at Γ is imaginary, at 57i cm⁻¹.", "The remaining notes are on the crystal's structure and ground state.", "The crystal lies 18 meV per atom above another structure of this formula, one from our own calculations in space group Pmn2_1."]}, "run_times": {"this_property": ["HSE06 single point (7 atoms, 36 k-points): 10 s on 16 vCPUs (Intel Xeon).", "HSE06 DFPT permittivity and Born charges with their ground state (7 atoms, 36 k-points, further k-points of its own for the field's response): 22 s on 16 vCPUs (Intel Xeon).", "Together these used 8.5 vCPU-minutes."]}}